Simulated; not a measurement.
{"formula": "La2CoAgZn", "space_group": "P4/mmm", "property": "relaxed structure and formation energy", "method": {"name": "r²SCAN", "program": "dft", "known_error": "On alloys and other crystals with few anions or none in our tests, it missed measured formation enthalpies by 0.05 eV per atom and volumes by 1.5% on average. Its competing phases and elements may have used any of our builds. Put on one zero, their energies agreed within 0.13 meV per atom in nine of ten, but about one magnetic run in fifty ended in another state."}, "notes": ["A learned potential took the relaxation's first steps, and DFT finished it. No distortion of lower symmetry was looked for, except any that an order of spins or orbitals brings, so the crystal may be unstable against one.", "The hull is built from a list of measured and predicted phases of these elements, in the same method. Most of those were relaxed by a learned potential and then loosely by DFT, which in a few left the potential's cell as it was.", "In our tests the cohesive energies of 22 transition metals missed by 0.4 eV per atom on average, and a compound carries its elements' errors in proportion.", "The states at the Fermi level are averaged over about 0.1 eV.", "Our list of phases has no other structure of this formula, so none was compared.", "r²SCAN puts the magnetic metals Cr, Fe and Co too low in energy beside many of their compounds, so one that has been made can seem unstable, most of all where that element is among its competing phases. In our tests, the formation energies of CoSb, Co₂P, Zr₂Co, HfCo₂, FeGe, FeSi and Cr₃Si lay about 0.1 to 0.2 eV per atom above measured ones, but those of Pt's alloys with Cr or Fe (CrPt₃, FePt, FePt₃ and Fe₃Pt) lay about as far below."], "structure": {"cell": {"a": 5.182, "c": 4.662}, "sites": [["La", "2e", 0, 0.5, 0.5], ["Co", "1b", 0, 0, 0.5], ["Ag", "1c", 0.5, 0.5, 0], ["Zn", "1a", 0, 0, 0]], "relaxed_in": "r²SCAN", "before_relaxation": {"source": "a calculated one from the Alexandria database", "space_group": "P4/mmm", "cell": {"a": 5.234, "c": 4.689}, "sites": [["La", "2e", 0, 0.5, 0.5], ["Co", "1b", 0, 0, 0.5], ["Ag", "1c", 0.5, 0.5, 0], ["Zn", "1a", 0, 0, 0]]}}, "values": {"formation_energy_eV_per_atom": -0.139, "energy_above_hull_meV_per_atom": 106, "cohesive_energy_eV_per_atom": 3.53, "band_gap_eV": 0.0, "states_at_fermi_level_per_eV_per_atom": 0.55, "unenhanced_sommerfeld_coefficient_mJ_per_K2_per_mol_of_atoms": 1.29, "density_g_per_cm3": 6.77, "volume_Å3_per_atom": 25.04, "magnetic_order": "none", "dimensions_of_bonding": 3, "is_polar": false, "nearest_neighbours_Å": {"Co–Zn": 2.33, "La–Co": 2.59, "La–Ag": 3.49}, "neighbours": {"La": "2 Co at 2.59 Å (180° apart), 4 Ag at 3.49 Å, 4 Zn at 3.49 Å and 4 La at 3.66 Å", "Co": "2 Zn at 2.33 Å (180° apart) and 4 La at 2.59 Å", "Ag": "8 La at 3.49 Å", "Zn": "2 Co at 2.33 Å (180° apart)"}, "shortest_distances_of_other_pairs_Å": {"Ag–Zn": 3.66}, "lowest_mixture_of_other_formulas": [{"formula": "LaCo2Zn", "space_group": "Pmma", "share_of_atoms": 0.4, "formation_energy_eV_per_atom": -0.177, "structure_is_from": "Alexandria"}, {"formula": "La3AgZn2", "space_group": "P4/mmm", "share_of_atoms": 0.3, "formation_energy_eV_per_atom": -0.312, "structure_is_from": "Alexandria"}, {"formula": "LaAg", "space_group": "Pnma", "share_of_atoms": 0.3, "formation_energy_eV_per_atom": -0.268, "structure_is_by_analogy": true}], "energy_above_that_mixture_meV_per_atom": 106}, "notes_on_the_results": {"notes": ["The formation energy is relative to double hcp La, ferromagnetic fcc Co (lower in r²SCAN than its usual form), fcc Ag and hcp Zn.", "No lower state came from starting with parallel spins."]}, "run_times": {"relaxation_and_ground_state": ["The learned potential PET-OMat, first guess at the structure, which DFT may not use (5 atoms): 8 s on 4 vCPUs (AMD EPYC).", "r²SCAN single point, 5 runs (5 atoms): from 7 s (360 k-points, light settings) to 22 s (360 k-points, spin-polarised, light settings) on 4 vCPUs (Intel Xeon), summing to 63 s.", "r²SCAN relaxation (5 atoms, 288 k-points, 5 steps): 29 s on 4 vCPUs (Intel Xeon).", "r²SCAN single point with band energies (5 atoms, 360 k-points, bands at 183 k-points): 23 s on 4 vCPUs (Intel Xeon).", "Together these used 8.2 vCPU-minutes."]}}